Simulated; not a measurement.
{"formula": "GdCrO4", "space_group": "I4_122", "property": "Mössbauer parameters", "of": {"nucleus": "155Gd"}, "method": {"name": "r²SCAN", "program": "dft", "known_error": "In our tests its isomer shifts missed 17 measured ones by 0.02 mm/s on average, of a range of 0.7."}, "notes": ["The parameters are for atoms at rest. Velocities are for the γ ray of 86.5 keV. They are calculated without the U, on the structure and in the magnetic order that r²SCAN+U gave. The coupling is eQVzz, for the ground level's tabulated quadrupole moment Q of +1270 mb (Stone, IAEA, INDC(NDS)-0833, 2021).", "The isomer shift is against a source in SmPd₃, from the density at the nucleus by a straight line that is fitted to the measured shifts of 17 sites. Thirteen of those sites are in closely related silicides, and none is in an oxide. In our tests on three metals, Vzz was 0.4 to 1.6 times the measured one.", "Spin–orbit coupling is left out, which can move the gradients at and beside Gd. In our tests it moved some heavy elements' by next to nothing, and Bi's in Bi₂Se₃ by over half.", "The gradients are those of the magnetic state, whose order, uneven filling of the orbitals or slight distortion can give a site a gradient or an asymmetry that the structure's symmetry forbids.", "Where the asymmetry is near 1, the signs and Vzz's axis say little.", "The remaining notes are on the crystal's structure and ground state.", "In our tests on oxides, the gap in r²SCAN with a U missed measured ones by 0.5 eV on average, and was about as often too wide as too narrow.", "r²SCAN+U can choose the wrong magnetic order, or give one to a crystal that really has none.", "With a U, an order of the d orbitals can distort a crystal far more than it really does."], "caution": "The crystal's structure or ground state is in some doubt; see the notes after the results.", "values": {"sites": {"Gd": {"isomer_shift_mm_per_s": 0.58, "quadrupole_coupling_mm_per_s": -1.51, "Vzz_1e21_V_per_m2": -3.44, "asymmetry": 0.96, "Vzz_axis": "at right angles to c"}}}, "structure": {"cell": {"a": 7.195, "c": 6.306}, "sites": [["Gd", "4a", 0, 0, 0], ["Cr", "4b", 0, 0, 0.5], ["O", "16g", 0.0051, 0.6812, 0.9217]], "relaxed_in": "r²SCAN+U (U = 1 eV on Cr)", "starting_structure": "a measured one from the Crystallography Open Database"}, "ground_state": {"method": "r²SCAN+U", "program": "dft", "energy_above_hull_meV_per_atom": 0, "magnetic_order": "ferromagnetic"}, "notes_on_the_results": {"notes": ["No hyperfine field is given, since in our tests at Eu and Gd its contact part was 3 to 8 times the whole measured field.", "The remaining notes are on the crystal's structure and ground state.", "The crystal's structure is within 0.1 Å of space group I4_1/amd.", "The crystal's relaxation began in space group I4_1/amd with 12 atoms in the primitive cell, and didn't keep that symmetry.", "Learned potentials relaxed some other structures of this formula and put them higher, and DFT didn't calculate them, so one may still be lower.", "The electrons with a U may settle in several states, and this is the lowest that a search found in this cell."]}, "run_times": {"this_property": ["r²SCAN single point, 2 runs (12 atoms, spin-polarised): 44 s (4×4×4 k-mesh) and 92 s (256 k-points) on 4 vCPUs (AMD EPYC).", "r²SCAN single point with electric field gradients (12 atoms, 256 k-points, spin-polarised): 1.8 min on 4 vCPUs (AMD EPYC).", "Together these used 16 vCPU-minutes."]}}